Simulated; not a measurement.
{"formula": "C14H10N2NiO4S4", "space_group": "P-1", "property": "Bader charges", "method": {"name": "r²SCAN+rVV10, with Bader's analysis of the density", "program": "our DFT code", "known_error": "In our tests on over 100 crystals, our DFT code's and VASP's mean charges of an element differed by 0.01 e in the median, and by about 0.3 e at most, in perchlorates, where our DFT code's match a calculation with all the electrons."}, "notes": ["Sites are numbered by element in the order of the structure's list, and are given only where an element's atoms differ by 0.05 e or more.", "A Bader charge is not an oxidation state: in a salt it's usually smaller, and in an alloy it also counts how the atoms share the space.", "Our own script averages the atoms' charges, and gives any maximum of the density on a bond between two like atoms of a non-metal or metalloid to those atoms."], "caution": "The crystal's structure or ground state is in some doubt; see the notes after the results.", "values": {"mean_charges_e": {"N": -1.38, "H": 0.22, "Ni": 0.56, "C": 0.39, "O": -1.19, "S": -0.16}, "charges_of_unlike_sites_e": {"H1": 0.15, "H2": 0.12, "H3": 0.11, "H4": 0.55, "H5": 0.17, "C1": 0.04, "C2": 0.01, "C3": 0.52, "C4": 0.85, "C5": 0.02, "C6": 0.49, "C7": 0.78, "S1": -0.19, "S2": -0.14}, "mean_basin_volumes_Å3": {"N": 12.8, "H": 4.7, "Ni": 13.0, "C": 9.1, "O": 17.1, "S": 25.5}}, "structure": {"cell": {"a": 6.966, "b": 7.985, "c": 8.104, "alpha": 78.5, "beta": 69.49, "gamma": 65.38}, "sites": [["N", "2i", 0.3031, 0.6854, 0.6272], ["H", "2i", 0.0114, 0.8492, 0.5693], ["H", "2i", 0.2161, 0.275, 0.1729], ["H", "2i", 0.3875, 0.3723, 0.9578], ["H", "2i", 0.3886, 0.7526, 0.523], ["H", "2i", 0.4125, 0.482, 0.3063], ["Ni", "1a", 0, 0, 0], ["C", "2i", 0.0396, 0.3283, 0.1942], ["C", "2i", 0.0643, 0.5375, 0.9198], ["C", "2i", 0.084, 0.744, 0.6603], ["C", "2i", 0.213, 0.2067, 0.6593], ["C", "2i", 0.2949, 0.4777, 0.8776], ["C", "2i", 0.4106, 0.555, 0.7313], ["C", "2i", 0.4087, 0.0713, 0.7245], ["O", "2i", 0.248, 0.3114, 0.5304], ["O", "2i", 0.4045, 0.9303, 0.3578], ["S", "2i", 0.0445, 0.8016, 0.2233], ["S", "2i", 0.3507, 0.9336, 0.9114]], "relaxed_in": "r²SCAN+rVV10", "starting_structure": "a measured one from the Crystallography Open Database"}, "ground_state": {"method": "r²SCAN+rVV10", "program": "our DFT code", "energy_above_hull_meV_per_atom": 225, "magnetic_order": "none"}, "notes_on_the_results": {"notes": ["The remaining notes are on the crystal's structure and ground state.", "In our tests on crystals of molecules, so narrow a gap in r²SCAN+rVV10 was typically 40 to 50% narrower than HSE06's."]}, "run_times": {"this_property": ["Our DFT code, r²SCAN+rVV10 single point with Bader charges (35 atoms, 120 k-points): 35 s on 16 vCPUs (AMD EPYC)."]}}